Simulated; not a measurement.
{"formula": "Au2Al2Sn", "space_group": "P6_3/mmc", "property": "band gap", "method": {"name": "HSE06, without phonons or spin–orbit coupling", "program": "dft", "known_error": "In our tests HSE06 closed several narrow gaps, of up to 0.3 eV, and an optical one of 0.75 eV. A zero can also be false where the real crystal has a lower symmetry."}, "structure": {"cell": {"a": 4.252, "c": 12.71}, "sites": [["Au", "4f", "1/3", "2/3", 0.1334], ["Al", "4f", "1/3", "2/3", 0.5665], ["Sn", "2b", 0, 0, 0.25]], "relaxed_in": "r²SCAN", "starting_structure": "a calculated one, made by putting other elements into a structure from the Materials Project or the Crystallography Open Database and relaxing it with the learned potential PET-OMat"}, "values": {"band_gap_eV": 0.0, "band_gap_with_spin_orbit_eV": null}, "ground_state": {"method": "r²SCAN", "program": "dft", "energy_above_hull_meV_per_atom": 9, "band_gap_eV": 0.0, "band_gap_with_spin_orbit_eV": 0.0, "magnetic_order": "none"}, "notes_on_the_results": {"notes": ["HSE06 with spin–orbit coupling wasn't run, since so plain a metal would have no gap with it either."]}, "run_times": {"this_property": ["HSE06 single point with band energies (10 atoms, 147 k-points, bands at 3 k-points): 40 s on 16 vCPUs (AMD EPYC)."]}}